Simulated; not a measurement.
{"material": "amorphous SiO₂/largely crystalline HfO₂ with an oxide layer of 75% Mo and 25% Pb", "family": "dipole layers between amorphous silica and largely crystalline hafnia", "design": {"dopant": "Mo", "codopant": "Pb", "share": 25}, "added_cations_1e14_per_cm2": {"Mo": 5.44, "Pb": 1.81}, "method": "Learned potentials made this structure. NEP89 quenched the two films, and PET-MAD relaxed them, and then, with every mass set to 25 u, melted the middle of the stack at 5000 K, held it at 3200 K for 4.5 ps, cooled it to 1400 K in 9 ps and then to 100 K, and relaxed it. r²SCAN at 500 eV (PAW, Γ point, dipole correction) then relaxed it for up to 12 steps, towards 0.12 eV/Å. Atoms tagged 0 stayed where the potentials put them, and those tagged 2 moved as one body. The undoped stacks' and crystalline oxides' values were calculated beforehand in the DFT code, with the same PAW files. A threshold shift is the vacuum step of a blank, which is the same stack with a layer of HfO₂, less this stack's.", "check_against_measurements": "This method missed its check: for six elements, differences between mean shifts were 0.32 V off, where 0.25 was allowed and predicting no change gives 0.44. That supports a large change's direction, and not its size. The other quantities are unchecked. No measured shift was compared for Mo. No measured shift was compared for Pb.", "limits": "There is no silicon channel, gate metal or fixed charge, and the layer was put at the interface by hand. The potentials have no explicit long-range electrostatics. PET-MAD's energies favour large dipoles more than r²SCAN's do, so it probably exaggerates differences between layers. The slab's free faces can set its gap. The melt's height is fixed by an assumed volume for each oxide, which the added thickness mostly repeats.", "note": "This is one small glass. Its step scatters from glass to glass by 0.6 to 1.2 V, depending on the layer, so only the mean of many is a prediction. A state's shares are as the DFT code divides it among the atoms, and another division would give other shares.", "zero_of_the_shifts": "The blank only adds HfO₂ to HfO₂, which should shift nothing, yet its vacuum step lies 0.26 ± 0.05 V from that of the stack with no layer, for an unknown cause. So the zero of these shifts is unsure by about that much, and those from the blank were mostly more negative than the measured ones.", "threshold_shift_of_all_cells_V": {"mean": -0.467, "standard_error": 0.072, "cells": 124, "mean_from_the_stack_with_no_layer": -0.209}, "r2SCAN": {"vacuum_step_hafnia_less_silica_eV": -1.215, "slab_gap_eV": 2.564, "highest_filled_state_shares": {"O": 0.95, "Si": 0.0, "Hf": 0.05, "Pb": 0.0, "Mo": 0.0}, "lowest_empty_state_shares": {"O": 0.42, "Si": 0.01, "Hf": 0.01, "Pb": 0.0, "Mo": 0.56}, "threshold_shift_V": -0.614, "largest_force_left_eV_per_angstrom": 0.059, "dopants": {"Mo": {"effective_coordination_number": 3.92, "oxygen_bond_angstrom": 1.783, "share_of_its_oxygens_on_Si": 0.29, "share_of_its_oxygens_on_Hf": 0.29}, "Pb": {"effective_coordination_number": 3.85, "oxygen_bond_angstrom": 2.399, "share_of_its_oxygens_on_Si": 0.22, "share_of_its_oxygens_on_Hf": 0.44}}, "Si_O_Si_bridges": 44, "oxygens_on_one_Si": 8, "O_O_bonds": 0}, "structure_from_the_learned_potentials": {"cell_angstrom": [10.5, 10.5, 30.0], "elements": "O O Si O O Si O O O O Si Si O Si O O Si Si Si O Si O O O Si Si O O O O Si Si O O O O Si O O O O O Si O Si Si O Si O O O O Si O O O O O O O O Si O Si Si Si O O Si O O O O O Hf O O O O O O Hf Hf Hf Hf O Hf Hf O O O O O O O Hf O Hf O O O O O O Hf O Hf Hf O O Hf O Hf O O O O O Hf Hf Hf O O Hf O O O Hf O O O Hf Hf O O Hf O O O O Hf Hf O O Pb Mo Mo O Mo O O O O O O O O O O O Mo O O Mo Mo Pb O O O O O O", "tags": "1001110011011110011100101001010001101000000101000011000101100111111101012112212121111221111122222121122112221122212211111111222211122122121122221111111111111111111111111111", "positions_angstrom": [[8.084, 4.93, 11.426], [4.109, 6.675, 7.138], [1.584, 4.051, 7.661], [8.776, 7.632, 11.349], [6.368, 6.66, 10.938], [1.402, 4.682, 10.764], [2.352, 7.379, 5.384], [8.678, 5.124, 7.278], [2.998, 2.178, 9.69], [8.693, 3.435, 9.346], [1.629, 8.667, 6.105], [7.749, 6.465, 11.779], [7.588, 6.495, 13.397], [1.507, 8.997, 9.238], [6.937, 3.486, 13.578], [1.655, 8.47, 7.731], [7.398, 9.168, 8.194], [6.552, 6.853, 14.561], [9.955, 1.197, 12.133], [2.323, 3.661, 11.642], [3.836, 0.393, 5.963], [2.869, 3.189, 7.193], [3.503, 7.135, 12.516], [0.127, 3.354, 7.497], [2.974, 7.004, 11.002], [7.943, 5.652, 5.914], [7.91, 9.407, 5.094], [0.018, 8.831, 9.806], [6.96, 10.434, 7.274], [2.621, 8.351, 10.216], [5.672, 6.67, 7.557], [6.789, 10.482, 5.653], [5.194, 10.15, 5.412], [1.971, 0.028, 9.137], [3.125, 1.176, 12.098], [5.534, 3.272, 6.319], [9.153, 9.056, 10.65], [0.074, 8.82, 5.617], [6.182, 8.06, 8.253], [6.534, 6.389, 6.226], [7.602, 4.289, 5.041], [2.514, 9.981, 5.711], [3.943, 3.288, 5.963], [4.559, 0.192, 10.05], [9.007, 8.393, 5.82], [4.511, 0.352, 11.665], [3.984, 0.674, 7.568], [2.973, 6.073, 6.132], [8.116, 2.613, 6.944], [3.692, 1.853, 5.209], [10.428, 4.29, 11.141], [1.695, 4.449, 9.213], [9.042, 3.619, 7.792], [3.614, 4.779, 5.309], [7.008, 1.477, 5.008], [3.986, 6.112, 10.119], [8.846, 6.849, 5.267], [1.582, 6.212, 11.156], [8.813, 2.316, 11.724], [8.65, 8.45, 7.418], [5.913, 5.393, 8.525], [3.41, 0.749, 9.046], [9.37, 10.23, 11.724], [8.979, 3.702, 10.912], [2.23, 2.13, 11.123], [5.493, 5.542, 10.138], [6.488, 0.914, 19.182], [5.49, 4.156, 11.024], [7.038, 2.917, 5.778], [7.93, 9.52, 9.668], [1.665, 5.462, 6.883], [4.268, 3.483, 13.757], [0.447, 6.053, 24.985], [1.491, 2.592, 21.113], [2.589, 4.34, 20.808], [8.088, 7.795, 22.976], [5.367, 0.799, 23.171], [9.233, 2.526, 21.315], [8.132, 2.543, 24.931], [4.817, 5.954, 17.475], [0.442, 2.554, 24.99], [5.267, 9.552, 19.549], [2.69, 7.848, 20.874], [10.36, 5.968, 19.554], [5.268, 6.053, 19.64], [0.44, 9.556, 24.992], [6.84, 4.294, 24.558], [7.828, 7.785, 20.842], [6.703, 9.582, 21.009], [3.991, 9.577, 21.303], [0.096, 2.75, 17.414], [6.701, 6.037, 21.129], [8.088, 4.292, 22.973], [8.132, 9.54, 24.937], [5.367, 4.299, 23.168], [1.59, 7.805, 24.562], [0.117, 0.801, 23.174], [2.594, 0.788, 20.825], [2.838, 7.81, 22.976], [6.659, 2.543, 21.168], [9.137, 0.909, 19.315], [8.088, 0.791, 22.978], [5.367, 7.802, 23.17], [6.413, 4.273, 19.318], [5.231, 2.564, 19.707], [0.115, 7.804, 23.176], [4.252, 2.55, 23.457], [6.838, 7.795, 24.561], [5.673, 1.415, 12.156], [3.948, 4.245, 19.383], [1.588, 0.804, 24.566], [8.137, 6.039, 24.931], [9.503, 2.548, 23.46], [1.454, 6.225, 20.785], [5.691, 2.547, 24.985], [2.883, 9.556, 24.936], [3.986, 0.818, 19.375], [1.441, 9.44, 20.941], [7.8, 4.292, 20.87], [10.391, 9.661, 19.609], [0.055, 2.588, 19.683], [1.213, 4.284, 19.229], [2.548, 4.598, 16.329], [7.787, 0.84, 20.861], [2.838, 4.302, 22.972], [2.888, 6.054, 24.926], [2.885, 2.557, 24.934], [9.505, 6.048, 23.459], [9.212, 9.635, 21.283], [4.454, 9.962, 14.996], [3.978, 6.046, 21.3], [9.501, 9.551, 23.463], [6.836, 0.794, 24.563], [6.461, 7.743, 19.325], [5.694, 6.048, 24.982], [4.255, 6.051, 23.454], [9.339, 7.787, 19.461], [0.117, 4.299, 23.174], [1.207, 8.172, 18.537], [5.051, 3.413, 16.649], [1.592, 4.302, 24.56], [4.25, 9.551, 23.461], [5.69, 9.547, 24.989], [2.838, 0.808, 22.979], [1.958, 1.148, 14.488], [0.827, 8.852, 16.848], [4.408, 4.9, 16.173], [3.351, 7.413, 15.191], [0.701, 4.317, 16.698], [2.134, 9.437, 13.688], [9.194, 4.267, 19.409], [5.478, 9.423, 17.441], [1.133, 0.832, 19.355], [3.972, 7.833, 19.382], [0.082, 4.222, 15.143], [10.42, 1.234, 13.658], [10.421, 5.734, 17.415], [4.55, 9.468, 12.366], [1.961, 10.064, 16.337], [0.731, 1.548, 11.134], [5.954, 9.28, 15.756], [9.221, 6.003, 21.301], [7.039, 7.624, 15.916], [3.574, 8.47, 13.829], [5.568, 3.194, 12.666], [8.478, 1.242, 17.104], [5.647, 8.104, 14.075], [5.601, 5.561, 14.887], [3.983, 2.541, 21.322], [7.171, 10.465, 15.476], [9.863, 9.816, 17.409], [0.465, 7.779, 15.594]]}, "structure_after_r2SCAN": {"cell_angstrom": [10.5, 10.5, 30.0], "elements": "O O Si O O Si O O O O Si Si O Si O O Si Si Si O Si O O O Si Si O O O O Si Si O O O O Si O O O O O Si O Si Si O Si O O O O Si O O O O O O O O Si O Si Si Si O O Si O O O O O Hf O O O O O O Hf Hf Hf Hf O Hf Hf O O O O O O O Hf O Hf O O O O O O Hf O Hf Hf O O Hf O Hf O O O O O Hf Hf Hf O O Hf O O O Hf O O O Hf Hf O O Hf O O O O Hf Hf O O Pb Mo Mo O Mo O O O O O O O O O O O Mo O O Mo Mo Pb O O O O O O", "tags": "1001110011011110011100101001010001101000000101000011000101100111111101012112212121111221111122222121122112221122212211111111222211122122121122221111111111111111111111111111", "positions_angstrom": [[8.147, 4.957, 11.435], [4.109, 6.675, 7.138], [1.584, 4.051, 7.661], [8.801, 7.664, 11.357], [6.413, 6.67, 10.953], [1.457, 4.679, 10.769], [2.352, 7.379, 5.384], [8.678, 5.124, 7.278], [3.07, 2.172, 9.677], [8.711, 3.453, 9.352], [1.629, 8.667, 6.105], [7.791, 6.484, 11.796], [7.637, 6.517, 13.42], [1.502, 9.011, 9.233], [7.028, 3.52, 13.534], [1.655, 8.47, 7.731], [7.398, 9.168, 8.194], [6.69, 6.948, 14.634], [10.027, 1.216, 12.115], [2.379, 3.652, 11.636], [3.836, 0.393, 5.963], [2.869, 3.189, 7.193], [3.517, 7.226, 12.56], [0.127, 3.354, 7.497], [2.993, 7.046, 11.047], [7.943, 5.652, 5.914], [7.91, 9.407, 5.094], [0.003, 8.853, 9.768], [6.96, 10.434, 7.274], [2.581, 8.373, 10.252], [5.672, 6.67, 7.557], [6.789, 10.482, 5.653], [5.194, 10.15, 5.412], [1.973, 0.04, 9.127], [3.202, 1.169, 12.063], [5.534, 3.272, 6.319], [9.162, 9.083, 10.645], [0.074, 8.82, 5.617], [6.182, 8.06, 8.253], [6.534, 6.389, 6.226], [7.602, 4.289, 5.041], [2.514, 9.981, 5.711], [3.943, 3.288, 5.963], [4.57, 0.123, 10.029], [9.007, 8.393, 5.82], [4.591, 0.35, 11.637], [3.984, 0.674, 7.568], [2.973, 6.073, 6.132], [8.116, 2.613, 6.944], [3.692, 1.853, 5.209], [10.48, 4.293, 11.138], [1.731, 4.454, 9.212], [9.042, 3.619, 7.792], [3.614, 4.779, 5.309], [7.008, 1.477, 5.008], [4.027, 6.192, 10.151], [8.846, 6.849, 5.267], [1.638, 6.196, 11.201], [8.877, 2.333, 11.724], [8.65, 8.45, 7.418], [5.913, 5.393, 8.525], [3.429, 0.726, 9.046], [9.42, 10.257, 11.71], [9.028, 3.72, 10.914], [2.297, 2.129, 11.1], [5.517, 5.578, 10.14], [6.704, 1.552, 19.091], [5.524, 4.185, 10.997], [7.038, 2.917, 5.778], [7.926, 9.53, 9.669], [1.665, 5.462, 6.883], [4.368, 3.402, 13.664], [0.603, 6.698, 25.003], [1.646, 3.218, 21.126], [2.743, 4.963, 20.829], [8.243, 8.439, 22.994], [5.523, 1.444, 23.189], [9.386, 3.161, 21.33], [8.288, 3.187, 24.949], [5.06, 6.552, 17.554], [0.598, 3.198, 25.008], [5.438, 10.159, 19.529], [2.864, 8.474, 20.895], [10.547, 6.617, 19.544], [5.46, 6.694, 19.725], [0.596, 10.201, 25.009], [6.995, 4.939, 24.576], [8.005, 8.419, 20.881], [6.86, 10.246, 20.99], [4.155, 10.209, 21.312], [0.177, 3.334, 17.463], [6.874, 6.676, 21.211], [8.243, 4.936, 22.991], [8.287, 10.184, 24.955], [5.522, 4.944, 23.186], [1.745, 8.449, 24.58], [0.273, 1.446, 23.192], [2.782, 1.426, 20.826], [2.993, 8.455, 22.993], [6.811, 3.165, 21.116], [9.309, 1.526, 19.34], [8.243, 1.436, 22.996], [5.522, 8.447, 23.188], [6.6, 4.96, 19.363], [5.396, 3.226, 19.635], [0.27, 8.448, 23.193], [4.407, 3.194, 23.475], [6.994, 8.439, 24.579], [5.782, 1.407, 12.048], [4.111, 4.922, 19.414], [1.743, 1.449, 24.583], [8.292, 6.683, 24.949], [9.658, 3.193, 23.478], [1.627, 6.846, 20.79], [5.846, 3.192, 25.003], [3.039, 10.2, 24.954], [4.187, 1.434, 19.374], [1.612, 10.052, 20.929], [7.981, 4.933, 20.892], [10.554, 10.288, 19.636], [0.209, 3.207, 19.691], [1.393, 4.889, 19.227], [2.811, 4.94, 16.518], [7.951, 1.485, 20.88], [2.994, 4.947, 22.99], [3.044, 6.699, 24.944], [3.041, 3.202, 24.952], [9.66, 6.693, 23.477], [9.379, 10.273, 21.305], [4.622, 10.05, 15.037], [4.137, 6.697, 21.336], [9.656, 10.196, 23.481], [6.992, 1.439, 24.58], [6.643, 8.354, 19.383], [5.85, 6.692, 25.0], [4.411, 6.696, 23.472], [9.483, 8.415, 19.493], [0.272, 4.944, 23.192], [1.3, 8.646, 18.547], [5.278, 3.83, 17.208], [1.748, 4.946, 24.578], [4.406, 10.196, 23.479], [5.845, 10.192, 25.007], [2.993, 1.453, 22.997], [2.075, 1.352, 14.423], [0.835, 9.32, 16.874], [4.634, 5.264, 16.505], [3.496, 7.489, 15.257], [0.895, 4.834, 16.769], [2.31, 9.564, 13.79], [9.374, 4.915, 19.437], [5.841, 9.891, 17.442], [1.312, 1.453, 19.37], [4.143, 8.474, 19.387], [0.412, 4.75, 15.166], [10.531, 1.268, 13.624], [10.61, 6.283, 17.414], [4.681, 9.504, 12.407], [2.026, 10.475, 16.359], [0.794, 1.56, 11.102], [6.186, 9.47, 15.751], [9.399, 6.646, 21.315], [7.242, 7.789, 15.926], [3.708, 8.546, 13.885], [5.678, 3.178, 12.597], [8.317, 1.628, 17.215], [5.76, 8.166, 14.139], [5.767, 5.642, 15.082], [4.145, 3.18, 21.294], [7.374, 10.626, 15.311], [9.93, 10.34, 17.472], [0.426, 8.292, 15.601]]}, "run_times": ["melt and quench of 2 cells with the learned potential PET-MAD, 64 runs (172 atoms): 2,298 to 9,386 s each on 4 vCPUs (AMD EPYC, Intel Xeon).", "r²SCAN relaxation, 128 runs (172 atoms): 112 to 1,208 s each on 16 vCPUs (AMD EPYC, Intel Xeon).", "HSE06 single point, 4 runs (172 atoms): 526 to 946 s each on 16 vCPUs (AMD EPYC, Intel Xeon)."]}